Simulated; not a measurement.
{"material": "Ce(001) on SnO₂(100) (rutile structure)", "family": "metal films on ceramics with which they would react", "design": {"metal": "Ce(001)", "substrate": "SnO2(100)"}, "method": "The DFT code. r²SCAN+rVV10 with PAW at 450 eV, with spin where the film is Fe, Co, Ni or Cr. A film of four planes (six for Ga, Sb and Bi) is strained to share a cell with the ceramic's slab, usually of up to 140 atoms. PET-MAD picks the best of 16 placings, and DFT relaxes the ceramic's upper half and the film's two nearest planes, with the rest of the film rigid. Barriers use the bulk's HSE06 band edges. Each material's crystal, surface energy and band edges were calculated once beforehand, and aren't among a design's timed runs.", "check_against_measurements": {"summary": "This method failed its check. On 45 pairs that would react, changes in the work of adhesion were 1.3 J/m² from those of liquid drops, mostly read at second hand, where 0.45 was allowed and predicting none gives 0.94. Under half of the large changes had the right sign. The drops' works were divided by 0.78, for temperature. A real drop lies on the products of its reaction, while this film lies on the unreacted crystal. The angle was not scored, and the height and any barrier are unchecked.", "properties": {}}, "no_result": "A structure did not settle.", "run_times": ["search of a film's placings with PET-MAD (124 atoms): 444 s on 16 vCPUs (AMD EPYC).", "r²SCAN+rVV10 relaxation of a slab, 11 runs (40 to 124 atoms): 2,381 to 6,157 s each on 16 vCPUs (AMD EPYC, Intel Xeon).", "r²SCAN+rVV10 relaxation of a slab (84 atoms): 50 s on 16 vCPUs (Intel Xeon)."]}